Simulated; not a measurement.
{"formula": "Li6H5F", "space_group": "C2/m", "property": "Bader charges", "method": {"name": "r²SCAN, with Bader's analysis of the density", "program": "our DFT code", "known_error": "In our tests on over 100 crystals, our DFT code's and VASP's mean charges of an element differed by 0.01 e in the median, and by about 0.3 e at most, in perchlorates, where our DFT code's match a calculation with all the electrons."}, "notes": ["A Bader charge is not an oxidation state: in a salt it's usually smaller, and in an alloy it also counts how the atoms share the space.", "Our own script averages the atoms' charges, and gives any maximum of the density on a bond between two like atoms of a non-metal or metalloid to those atoms.", "The remaining notes are on the crystal's structure and ground state.", "The gap in r²SCAN is typically 20 to 30% too narrow, by our tests."], "values": {"mean_charges_e": {"Li": 0.88, "H": -0.86, "F": -0.96}, "mean_basin_volumes_Å3": {"Li": 3.3, "H": 12.6, "F": 14.2}}, "structure": {"cell": {"a": 4.913, "b": 8.507, "c": 4.913, "beta": 109.49}, "sites": [["Li", "4i", 0.2521, 0, 0.7471], ["Li", "8j", 0.2483, 0.3348, 0.7496], ["H", "2a", 0, 0, 0], ["H", "4g", 0, 0.3327, 0], ["H", "4h", 0, 0.1666, 0.5], ["F", "2d", 0, 0.5, 0.5]], "relaxed_in": "r²SCAN", "starting_structure": "a calculated one from the Alexandria database"}, "ground_state": {"method": "r²SCAN", "program": "our DFT code", "energy_above_hull_meV_per_atom": 11, "magnetic_order": "none"}, "run_times": {"this_property": ["Our DFT code, r²SCAN single point with Bader charges (12 atoms, 448 k-points): 9 s on 4 vCPUs (Intel Xeon)."]}}